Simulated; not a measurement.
{"formula": "GeF2", "space_group": "P2_12_12_1", "property": "band gap under pressure", "method": {"name": "r²SCAN+rVV10, from cells of slightly less and more volume with the shape and atoms relaxed, at 0 K", "program": "dft", "known_error": "In our tests of r²SCAN on nine mostly stiff crystals without moments, the gap's dE/d ln V was on average 1.0 eV from the measured one and its dE/dP 7 meV per GPa, though a soft crystal's error per GPa can be many times that."}, "notes": ["Its molecules, chains or layers are only weakly bound to one another, so the modulus, and any slope per GPa, is rough.", "The remaining notes are on the crystal's structure and ground state.", "The gap of a halide in r²SCAN+rVV10 is typically 25 to 35% too narrow, by our tests."], "caution": "Some of these results are doubtful; see the notes after them.", "values": {"gap_slope_with_pressure_meV_per_GPa": -19.0, "gap_slope_with_log_volume_eV": 0.35, "least_direct_gap_slope_with_log_volume_eV": 0.48, "hydrostatic_bulk_modulus_GPa": 18.1}, "structure": {"cell": {"a": 4.458, "b": 5.118, "c": 8.02}, "sites": [["Ge", "4a", 0.2479, 0.0052, 0.1271], ["F", "4a", 0.0399, 0.5886, 0.5275], ["F", "4a", 0.0691, 0.2337, 0.2841]], "relaxed_in": "r²SCAN+rVV10", "starting_structure": "a measured one from the Crystallography Open Database"}, "ground_state": {"method": "r²SCAN+rVV10", "program": "dft", "energy_above_hull_meV_per_atom": 21, "band_gap_eV": 4.43, "magnetic_order": "none"}, "notes_on_the_results": {"notes": ["With 2% less and more volume (steps of 0.02 in ln V), and the shape and atoms relaxed, the pressure changes by +0.40 and −0.33 GPa, which is a bulk modulus of 18.1 GPa. Each 1% of volume changes a by 0.64%, b by 0.04% and c by 0.32%.", "The r²SCAN+rVV10 gap changes by −6 meV when squeezed and by +8 meV when stretched, so dE/d ln V is 0.35 eV and dE/dP is −19.0 meV per GPa.", "The least direct gap changes by −9 meV when squeezed and by +10 meV when stretched, so its dE/d ln V is 0.48 eV and its dE/dP is −26.5 meV per GPa.", "A slope of under 1 eV in the volume is within the method's error, so even its sign is unsure.", "The remaining notes are on the crystal's structure and ground state.", "Its volume ends 9% smaller than in the measured structure from which it began. The calculation leaves out thermal and zero-point expansion."]}, "run_times": {"this_property": ["r²SCAN+rVV10 relaxation in a fixed cell, 8 runs (12 atoms, 224 k-points): from 10 s (1 step) to 22 s (6 steps) on 16 vCPUs (AMD EPYC), summing to 2.1 min.", "r²SCAN+rVV10 single point with band energies, 2 runs (12 atoms, 48 k-points, bands at 61 k-points): 15 to 16 s each on 4 vCPUs (AMD EPYC).", "r²SCAN+rVV10 single point with band energies (12 atoms, 48 k-points, bands at 61 k-points): 6 s on 16 vCPUs (AMD EPYC).", "Together these used 37 vCPU-minutes."]}}